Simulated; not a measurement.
{"formula": "SrFe2Si2", "space_group": "I4/mmm", "property": "magnetocrystalline anisotropy and orbital moments", "method": {"name": "r²SCAN with spin–orbit coupling, in the projected form, by second variation, summed by tetrahedra", "program": "dft", "known_error": "On 20 ferromagnetic metals in our tests, given their measured structures and orders, it had the measured easy direction for 16 and the anisotropy constant within a factor of two for 10, but another order can reverse its sign. r²SCAN has no unique form for spins that can tilt. On 60 random magnets with small cells, in the DFT code but with smearing, older PAW data and coarser k-meshes, the spin–orbit part in its multicollinear form, which we trust less, differed from the projected form's by a median of 21%, and had the other sign for 6. In the projected form, second variation came within 10% of self-consistent runs for 56 of the 58 of those that had both."}, "notes": ["In the calculated order, spins are opposed in all of the Fe–Fe pairs at 2.92 Å and in none at 4.14 Å. The real crystal's pattern can be another.", "The anisotropy is for 0 K, and includes the dipolar energy. We haven't tested the orbital moments against measurements.", "The remaining notes are on the crystal's structure and ground state.", "r²SCAN puts the magnetic metals Cr, Fe and Co too low in energy beside many of their compounds, so one that has been made can seem unstable, most of all where that element is among its competing phases.", "r²SCAN can give a metal moments that are too large, or that the real one lacks, and can choose the wrong order."], "values": {"anisotropy_constant_MJ_per_m3": 0.013, "anisotropy_energy_meV_per_magnetic_atom": 0.0035, "easy_axis": "c", "direction_is_clear_of_the_k_point_error": true, "orbital_moments_μB": {"spins along c": {"Fe": 0.046}, "spins along a": {"Fe": 0.065}}}, "structure": {"cell": {"a": 4.136, "c": 10.387}, "sites": [["Sr", "2a", 0, 0, 0], ["Fe", "4d", 0, 0.5, 0.25], ["Si", "4e", 0, 0, 0.3503]], "relaxed_in": "r²SCAN", "starting_structure": "a calculated one from the Open Quantum Materials Database"}, "ground_state": {"method": "r²SCAN", "program": "dft", "energy_above_hull_meV_per_atom": 108, "magnetic_order": "antiferromagnetic"}, "notes_on_the_results": {"notes": ["Spin–orbit coupling is added to the collinear state by second variation. In r²SCAN the spin moments within atomic spheres are Fe ±2.14 μB.", "The easy axis is c. Spins at right angles to it, along a, cost 0.0035 meV per magnetic atom more, so K = 0.0127 MJ/m³, to within about 0.0035 from the k-points and how they are summed.", "In meV per magnetic atom, the energy along a less that along c is made of −0.0140 from spin–orbit coupling in second variation with smearing, +0.0009 from removing the smearing and +0.0166 from the dipolar fields between the atoms (without a sample's shape). Half the change in each element's spin–orbit energy is Sr −0.0137, Fe −0.0122, Si +0.0081. That splits what two elements cause together equally between them, and would add up to the first part if second order were exact.", "Orbital moments are means over a site's atoms, projected on orthogonalised (Löwdin) atomic orbitals, in second variation, and positive where parallel to the atom's spin.", "The dipolar part is summed over the spin density of the run without spin–orbit coupling. It leaves out each atom's field on itself, taking an atom to be all the points that lie nearest to it. With touching spheres as the atoms, it would be +0.0142 meV per magnetic atom, in place of +0.0166.", "In its projected form, r²SCAN sees the spin density only along the direction that is being tested, so a tilt of the spins away from that direction has no exchange field.", "The finest k-mesh has 4,096 points. The directions' energies are summed on it by tetrahedra, which have no smearing but converge more slowly with the k-mesh. The density, the spin and orbital moments and the elements' shares have a Gaussian smearing of 0.1 eV. The PAW data and the cutoff, of 561 eV, are the defaults of the DFT code.", "The remaining notes are on the crystal's structure and ground state.", "Another structure of this formula, one built by analogy with a form of SrCo₂Si₂, in space group I4/mmm too, with much the same sites but 3% smaller in volume, lies 5 meV per atom below the crystal."]}, "run_times": {"this_property": ["r²SCAN single point (5 atoms, 512 k-points, spin-polarised): 33 s on 4 vCPUs (Intel Xeon).", "NumPy and SciPy, dipolar sum over the spin density: 5 s on 4 vCPUs (Intel Xeon).", "r²SCAN single point with force-theorem magnetic anisotropy, continued from the converged state, 2 runs (5 atoms, 512 k-points, spin-polarised): 70 s and 3.7 min (4,096-point k-mesh for the non-self-consistent bands) on 4 vCPUs (Intel Xeon).", "Together these used 22 vCPU-minutes."]}}